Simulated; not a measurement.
{"formula": "Zn4BeS5", "space_group": "I-4m2", "property": "point defect", "of": {"defect": "N on S's site", "site": ["S", "4f", 0, 0.5, 0.042]}, "method": {"name": "r²SCAN supercell at one k-point, searched from several starting structures in PBEsol, corrected for its size, and set against HSE06's band edges", "program": "VASP 6.6.1, with our DFT code for the band edges and the permittivity, and pydefect 0.10.1 for the correction", "known_error": "Twenty-four acceptors' levels were 0.26 eV from measured ones on average, and mostly too deep, and localised holes were up to 0.8 eV too deep; formation energies were 0.5 eV off for Schottky and Frenkel pairs, nearly all in halides, and a like calculation of neutral oxygen vacancies was 0.8 eV off."}, "notes": ["Charges from +1 to −1 were calculated, in a supercell of 90 atoms whose images lie 11.2 Å apart. There, at one mean-value k-point, away from Γ, VASP relaxed twelve defect structures with PBEsol, and then, with r²SCAN, the best at each charge that the defect held. A relaxation stops, often at its first step in the second functional, once it is predicted to gain under 4 meV more in the first or 8 meV in the second, and that gain is counted. One that runs out of steps may have up to 50 meV left. The size correction (after Kumagai and Oba) uses a static permittivity of 8.2 to 8.5 by axis. Of three sites it is on the one that is lowest at a charge of −1, by 0.40 and 0.42 eV in PBEsol. Its other charges were started only there, and on another site its levels may differ.", "The remaining notes are on the crystal's structure and ground state.", "The gap in r²SCAN is typically 20 to 30% too narrow, by our tests."], "caution": "Some of these results are doubtful; see the notes after them.", "values": {"host_band_gap_eV": 3.75, "stable_charges": [1, 0, -1], "transition_levels": [{"charges": "+1/0", "above_valence_band_eV": 0.1, "below_conduction_band_eV": 3.65}, {"charges": "0/-1", "above_valence_band_eV": 0.2, "below_conduction_band_eV": 3.55}], "formation_energy_with_fermi_level_at_valence_band_top_eV": {"+1": 3.16, "0": 3.27, "-1": 3.47}, "formation_energy_with_fermi_level_in_mid_gap_eV": 1.59, "growth_for_these_energies": {"favours_the_defect": "most", "chemical_potentials_from_elements_at_0_K_eV": {"N": -1.03, "S": -1.1}, "in_equilibrium_with": ["the phases into which the crystal would decompose, in its place", "N₂ gas at 1000 K and 1 bar", "solid BeS from the Materials Project", "solid Be₃N₂ from the Materials Project"]}, "unpaired_electrons": {"+1": 0, "0": 1, "-1": 0}}, "structure": {"cell": {"a": 3.726, "c": 26.625}, "sites": [["Zn", "4e", 0, 0, 0.1981], ["Zn", "4e", 0, 0, 0.4057], ["Be", "2a", 0, 0, 0], ["S", "2c", 0, 0.5, 0.25], ["S", "4f", 0, 0.5, 0.042], ["S", "4f", 0, 0.5, 0.6462]], "relaxed_in": "r²SCAN", "starting_structure": "a calculated one, made by putting other elements into a structure from the Materials Project or the Crystallography Open Database and relaxing it with the learned potential PET-OMat"}, "ground_state": {"method": "r²SCAN", "program": "our DFT code", "energy_above_hull_meV_per_atom": 22, "magnetic_order": "none"}, "notes_on_the_results": {"notes": ["Aligned by the mean electrostatic potential, HSE06's valence-band top lies 0.47 eV below r²SCAN's, and its conduction-band bottom 0.17 eV above r²SCAN's, whose gap is 3.11 eV with the supercell's settings. Unless it is said below, a deep level stays put while those edges move, so its depth changes by that edge's shift.", "At the level (0/−1) the hole is localised on a single N (one with 2 Be and 2 Zn neighbours), though it is at the point of spreading. Its energy is taken from the orbital that it empties, in the distorted cell with that orbital filled, since r²SCAN would spread it out, and moves with the valence-band top from r²SCAN to HSE06. In our tests holes that spread this far over their neighbours came out 0.2 to 0.3 eV too deep in a cell of the usual size. So this acceptor may really be shallow.", "At a charge of −1, it has 2 Be at 1.67 Å and 2 Zn at 1.99 Å, where S had 2 Be at 2.17 Å and 2 Zn at 2.33 Å. At a charge of +1, it has 2 Be at 1.70 Å, 1 S at 1.83 Å and 1 Zn at 2.13 Å, where S had 2 Be at 2.17 Å and 2 Zn at 2.33 Å (of which 1 Zn is now 3.84 Å away), and lies 1.0 Å off the site, and one Be atom has moved 0.8 Å off its site. At a charge of 0 the defect has the localised hole. 31% of its orbital is on one N, with 15% in all on two S and 14% in all on two Zn nearby. The N's 2 bonds to Be, of 1.67 Å, lengthen by 0.07 Å, and its 2 bonds to Zn, of 1.99 Å, lengthen by between 0.04 and 0.20 Å.", "These energies put the crystal 22 meV per atom above its competing phases of other formulas, which is within the functional's error, so it is taken as level with them, which narrows the chemical potentials' range or fixes them.", "The following capture's numbers are only for information, and aren't settled, since the carrier is loosely trapped, and in GaN such a one's emission came out 0.8 eV too low. At a charge of 0 the defect can capture an electron from the conduction-band bottom, which frees 3.55 eV. The atoms then move, by 1.8 amu^½ Å in mass-weighted distance, and give 0.45 eV to phonons, so the emission peaks at 3.11 eV. Of that relaxation, 0.11 eV is the correction for the cell's size, mostly for the ions' polarisation beyond it. The motion and its forces are only those within the cell. By the forces that set off that motion, the phonons' mean energy is 55 meV, and so the Huang–Rhys factor is 8.2. That makes the band 0.37 eV wide at half its height in the cold, and 0.41 eV at 300 K. The two states' parabolas cross 5.4 eV up, which is the classical barrier to capture without light. Any error in HSE06's gap passes into these energies.", "N₂ is taken as no richer than at 1000 K and 1 bar, and all else is at 0 K. With the Fermi level less than 0.28 eV below the conduction-band bottom its energy is below zero, so it would form until it had pushed the Fermi level back.", "The level (+1/0) lies so near the valence-band top that the charge +1 may not be stable. The charge 0 is stable by only 0.05 eV, which is within this method's error, so it may not be stable at all. Only the nearest neighbours are listed, so longer bonds may be left out. HSE06 often makes so wide a gap too narrow, by a few tenths of an eV or, in the widest, by over 2 eV, so levels may lie further from one edge or both than is given, and one just inside the true gap may be missed. The edges' error also passes into the formation energies of charged states, and of those with a shallow or localised carrier."]}, "run_times": {"this_property": ["Our DFT code, r²SCAN single point (10 atoms, 49 k-points): 4 s on 4 vCPUs (Intel Xeon 6975P-C).", "Our DFT code, HSE06 single point with band energies (10 atoms, 25 k-points, bands at 3 k-points): 27 s on 16 vCPUs (AMD EPYC).", "Our DFT code, r²SCAN single point with band energies (10 atoms, 144 k-points, bands at 4 k-points): 11 s on 4 vCPUs (AMD EPYC).", "Our DFT code, r²SCAN DFPT Γ-point phonons, permittivity and Born charges with their ground state (10 atoms, 49 k-points, further k-points of its own for the field's response): 24 s on 16 vCPUs (AMD EPYC).", "pydefect, finite-size charge corrections, 14 runs: 2 to 5 s each on 4 vCPUs (AMD EPYC), summing to 39 s.", "Its runs, timed or not, include those on the perfect crystal, and any on an element, but not those behind its hull of competing phases."]}}